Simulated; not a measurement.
{"formula": "HfTe5", "space_group": "Cm", "property": "phonon spectrum", "method": {"name": "harmonic phonons by finite displacements in r²SCAN+rVV10", "program": "Our DFT code for the forces and phonopy 4.13 for the interpolation, with our own scripts for the force constants and sums", "known_error": "In our tests of r²SCAN, 11 of 136 crystals with a measured structure had an imaginary mode, and in 7 crystals whose lowest mode was at 20i to 73i cm⁻¹, VASP's lay within 9 cm⁻¹ of it."}, "notes": ["The force constants are from frozen waves at 6 distinct wavevectors, on a superlattice that is at least 7 Å across.", "The LO–TO splitting is from Born charges and ε∞ found by perturbation theory in our DFT code with r²SCAN.", "The optical frequencies at Γ are without the shift of the longitudinal modes.", "The zone's boundary is listed only where a wave doubles the cell.", "A negative frequency is an imaginary one.", "Wavevectors q are in the reciprocal axes of the conventional cell.", "The values leave out spin–orbit coupling.", "The remaining notes are on the crystal's structure and ground state.", "With spin–orbit coupling a gap in r²SCAN+rVV10 is usually too narrow, so it needn't be nearer the real one than the gap without."], "caution": "Some of these results are doubtful; see the notes after them.", "structure": {"cell": {"a": 13.874, "b": 3.976, "c": 8.917, "beta": 127.69}, "sites": [["Hf", "2a", 0, 0, 0], ["Te", "2a", 0.0571, 0, 0.7318], ["Te", "2a", 0.3647, 0, 0.6854], ["Te", "2a", 0.5145, 0, 0.259], ["Te", "2a", 0.695, 0, 0.1925], ["Te", "2a", 0.7539, 0, 0.9136]], "relaxed_in": "r²SCAN+rVV10", "starting_structure": "a calculated one from the Alexandria database"}, "values": {"has_imaginary_modes": true, "most_imaginary_frequency_cm-1": -18, "most_imaginary_at": "q = (1, 0, 0)", "highest_frequency_cm-1": 186, "optical_frequencies_at_gamma_cm-1": [29, 40, 79, 87, 89, 93, 106, 115, 116, 121, 136, 138, 160, 171, 183], "highest_longitudinal_frequency_at_gamma_cm-1": 186, "frequencies_at_zone_boundary_cm-1": {"q = (1, 0, 0)": [-18, -7, 42, 50, 58, 77, 85, 91, 92, 101, 112, 120, 124, 137, 145, 162, 173, 186], "q = (1, 0, 1/2)": [-17, 8, 33, 48, 56, 78, 84, 90, 94, 106, 109, 120, 126, 137, 145, 162, 174, 184], "q = (0, 0, 1/2)": [13, 19, 29, 33, 40, 80, 88, 88, 90, 110, 111, 115, 120, 136, 138, 160, 171, 184], "q = (1/2, 1/2, 1/2)": [15, 34, 59, 71, 73, 85, 95, 101, 107, 113, 116, 121, 133, 136, 147, 148, 154, 172], "q = (1/2, 1/2, 0)": [22, 35, 61, 71, 73, 85, 94, 102, 106, 112, 114, 123, 134, 136, 146, 149, 154, 172]}, "dispersion_cm-1": {"(ζ, 0, 0)": {"ζ = 0": [0, 0, 0, 29, 44, 82, 87, 92, 93, 108, 115, 121, 122, 137, 138, 165, 173, 183], "ζ = 1/4*": [-2, 1, 15, 32, 44, 82, 85, 91, 94, 109, 115, 119, 122, 138, 139, 164, 173, 184], "ζ = 1/2*": [-11, -4, 28, 41, 48, 81, 83, 90, 94, 109, 114, 117, 123, 137, 143, 164, 173, 185], "ζ = 3/4*": [-16, -7, 38, 48, 55, 78, 83, 91, 93, 104, 113, 119, 124, 137, 144, 163, 173, 186], "ζ = 1": [-18, -7, 42, 50, 58, 77, 85, 91, 92, 101, 112, 120, 124, 137, 145, 162, 173, 186]}, "(0, ζ, 0)": {"ζ = 0": [0, 0, 0, 40, 56, 79, 87, 89, 102, 106, 116, 121, 122, 136, 150, 160, 171, 183], "ζ = 1/4*": [-12, 29, 45, 62, 80, 82, 86, 95, 107, 110, 115, 120, 125, 137, 150, 158, 164, 173], "ζ = 1/2*": [-6, 40, 62, 68, 74, 89, 91, 102, 106, 113, 115, 123, 133, 136, 146, 149, 154, 172], "ζ = 3/4*": [-30, 43, 51, 66, 75, 84, 87, 97, 103, 107, 112, 122, 129, 138, 149, 151, 164, 174], "ζ = 1": [-18, -7, 42, 50, 58, 77, 85, 91, 92, 101, 112, 120, 124, 137, 145, 162, 173, 186]}, "(0, 0, ζ)": {"ζ = 0": [0, 0, 0, 29, 42, 79, 87, 89, 93, 107, 115, 117, 121, 136, 138, 160, 171, 184], "ζ = 1/24*": [-1, 3, 5, 29, 42, 79, 87, 89, 93, 107, 115, 116, 121, 136, 138, 160, 171, 184], "ζ = 1/8*": [4, 7, 12, 29, 42, 79, 87, 89, 93, 107, 115, 116, 121, 136, 138, 160, 171, 184], "ζ = 1/4*": [9, 14, 23, 29, 41, 79, 87, 89, 92, 107, 115, 115, 121, 136, 138, 160, 171, 184], "ζ = 3/8*": [12, 18, 29, 30, 40, 79, 87, 88, 91, 108, 112, 115, 120, 136, 138, 160, 171, 184], "ζ = 1/2": [13, 19, 29, 33, 40, 80, 88, 88, 90, 110, 111, 115, 120, 136, 138, 160, 171, 184]}}, "density_of_states": {"bin_width_cm-1": 10, "percent_of_modes": [1, 1, 1, 4, 4, 4, 3, 7, 8, 7, 9, 10, 8, 7, 6, 6, 3, 5, 2], "percent_imaginary": 4.1}, "mean_frequency_cm-1": null, "zero_point_energy_meV_per_atom": null, "vibrational_entropy_J_per_K_mol_atoms": null, "isochoric_heat_capacity_J_per_K_mol_atoms": null}, "ground_state": {"method": "r²SCAN+rVV10", "program": "our DFT code", "energy_above_hull_meV_per_atom": 40, "magnetic_order": "none"}, "notes_on_the_results": {"notes": ["There are imaginary modes at 2 of the 6 wavevectors that were calculated. The lowest calculated mode is 18i cm⁻¹ at the zone-boundary point q = (1, 0, 0). It has 89% of its kinetic energy on Te and 11% on Hf, and moves the atoms mostly along b. Te moves furthest. So the crystal would probably distort at 0 K, unless zero-point motion prevents it. Heat can make such a structure stable, which harmonic phonons can't show. The interpolation between the waves goes down to 30i cm⁻¹, which may be its own error.", "The sums over the modes don't count as values, since they need every mode to be real. With every imaginary mode, which is 4.1% of all, taken as a real one of the same size, the sums over the zone give a mean frequency of 102 cm⁻¹, a zero-point energy of 19.0 meV per atom, and at 298 K an entropy of 46.8 and a heat capacity of 24.4 J/(K·mol of atoms).", "The dispersion's lines are in the reciprocal axes of the conventional cell, and run from Γ up to the wave that doubles the primitive cell. A point with * is interpolated, which is least sure for the lowest branches, and can make a real mode imaginary. At ζ = 0 the longitudinal modes have their shift for that direction. On a superlattice under 10 Å across, a low mode with * can be off by half or more, as one was in our test of HfVGe. A mode with * that lies below the lowest calculated one may be the interpolation's own error. Here the interpolation may well make the lowest modes too soft.", "The remaining notes are on the crystal's structure and ground state.", "The crystal lies 40 meV per atom above another structure of this formula, a measured one (COD 1527386) in space group Cmcm.", "In r²SCAN+rVV10, a gap as narrow as this crystal's is often half the real one, or less."]}, "run_times": {"this_property": ["Our DFT code, r²SCAN+rVV10 single point (6 atoms, 320 k-points): 39 s on 4 vCPUs (AMD EPYC).", "Our DFT code, r²SCAN+rVV10 single point, 96 runs: from 13 s (6 atoms, 320 k-points) to 40 s (12 atoms, 160 k-points) on 16 vCPUs (AMD EPYC), summing to 40 min.", "Our DFT code, r²SCAN DFPT permittivity and Born charges with their ground state (6 atoms, 225 k-points, 450-point k-mesh for the density and further k-points of its own for the field's response): 1.7 min on 16 vCPUs (AMD EPYC).", "phonopy, phonon spectrum and thermal properties from given force constants (6 atoms): 3 s on 4 vCPUs (AMD EPYC).", "phonopy, phonon density of states from given force constants (6 atoms): 3 s on 4 vCPUs (AMD EPYC).", "phonopy, phonon dispersion from given force constants (6 atoms): 2 s on 4 vCPUs (AMD EPYC).", "Together these used 11 vCPU-hours."]}}